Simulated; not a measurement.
{"property": "formation energy and charge levels of a defect in a 2D semiconductor or insulator", "host": "monolayer MoSi₂N₄ (MoSi₂N₄ type (α₁))", "formula": "MoSi2N4", "defect": "an adatom of H", "symbol": "H_ad", "series": ["Adatoms on monolayer MoSi₂N₄, with what is put in changing", "Monolayers with H as an adatom, with the host changing"], "method": "Plane-wave PAW DFT in our DFT code, on a free-standing monolayer that repeats only in its plane, with no symmetry and no vibrations. r²SCAN+rVV10 made 86 rough relaxations in a cell of 112 sites at one k-point, from different sites, remade bonds, random moves and net spins, and from the lowest neutral shapes among 120 relaxations in the learned potential PET-MAD and in another. r²SCAN+rVV10 relaxed the lowest few at each charge in the main cell of 252 sites at Γ, and HSE06, which has no dispersion here, relaxed the lowest few of those, and each charge's shape at the next. r²SCAN+rVV10 also tried HSE06's lowest. rev-vdW-DF2 relaxed only r²SCAN+rVV10's lowest, or failing that HSE06's. Each of these three functionals has its own lattice, which is held. Forces were brought under 0.025 eV/Å. The charges from −2 to +2 were tried. The screened hybrid is a single point on HSE06's structure. It is r²SCAN with a share of exact exchange that follows the sheet's calculated screening, from 10% at short range to 100% at long range. Spin–orbit coupling is only in the values that name it, which are single points with any moment along the normal. Each listed charge's lowest state in the main cell was tested by our DFT code's search for lower electronic states. A charged cell is corrected to a lone defect by our own form of the dielectric-slab correction (after Komsa and others, Phys. Rev. X 4, 031044), with r²SCAN+rVV10's static polarisabilities and the far atoms' potentials.", "lab_check_and_known_error": "This kind missed its lab check for levels, sites and ionisation energies, and passed it for the type of doping. The levels were measured by tunnelling in Mo and W dichalcogenides on substrates, while these sheets are free, and are themselves uncertain by 0.1 to 0.35 eV. With spin–orbit shifts added, HSE06's one-electron levels missed 21 measured depths by 0.30 eV on average (14% of the gap, against a mark of 10%), mostly by being shallower, and ordered 87% of clearly different pairs rightly. Its charge transition levels missed 12 by 0.29 eV (15%), the screened hybrid's by 0.27 (14%), and both ordered only 55% rightly. HSE06 had the measured type of doping in 24 of 26 cases, and the site, shape or spin in 10 of 14, some of them measured on thicker crystals, and two hosts' ionisation energies missed by 3% on average. Before doubtful measurements were set aside those were 25 of 29, 10 of 15 and, for three hosts, 6%. No formation energy was checked against a measurement. In r²SCAN+rVV10, and mostly in Mo and W dichalcogenides, a cell about twice as large moved formation energies and levels by 0.02 eV on average (under 1% of the mean energy or gap), though a shallow carrier's can move by 0.2. In that functional VASP repeated 49 formation energies to 0.02 eV on average (0.7% of their mean size), and 99 levels to under 0.01 eV (0.3% of the gap). In 59 cases from across this kind, a search with three times the starts found an HSE06 state that was over 0.1 eV lower (4% of a typical gap) at 10 of 195 charges, by up to 0.85 eV, though at none in a Mo or W dichalcogenide.", "definitions": "A defect counts as named while its guests stay near their sites and no other atom leaves its own by most of a bond. Other defects of the same atoms, such as swaps, weren't searched in full. Charge transition levels are thermodynamic, between the lowest shapes and spins found at each charge, and include the weakly screened energy of charging a sheet in vacuum. Of the band gaps, only the screened hybrid's and G₀W₀'s have that energy too, so a level just beyond another method's edge (a negative depth) can be inside a free sheet's gap. The screened hybrid's depths can be a few tenths of an eV too large, as its gap is mostly wider than G₀W₀'s and lacks spin–orbit coupling. A substrate or a dielectric would narrow the gap, and make donors and acceptors shallower. A carrier spreads over the cell if its mean weight on the outer half of the atoms is over 60% of that on all. A charge that is only such a carrier isn't counted, and a method that doesn't hold a charge has no value for its levels. A defect that is positive at mid-gap acts as a donor, and one that is negative as an acceptor, while a neutral one may still be a deep trap. There two charges are given where a level lies within 0.1 eV, and a neutral defect's spread carrier counts as given up. The screening length is 2π times the in-plane polarisability. One-electron levels are Kohn–Sham eigenvalues above that method's valence band, aligned by the far atoms with no charge correction. They're among the ten bands on either side of the last filled one, less those that spread over the cell. Without spin or spin–orbit coupling each holds two electrons. HSE06's solid reservoirs have r²SCAN+rVV10's cells, which are scaled to its own minimum unless they hold layers, chains or molecules. In a limit that is rich in one of the host's elements, the monolayer sets the other's, and no further compound is considered. A method in which the monolayer is unstable against its elements has no such limits. Heights count from the bent sheet, and nearest atoms are in Å from the defect's middle, with z along the normal. Moments are Hirshfeld's. A small v is a vacancy.", "notes": ["H_ad(0) is counted, in r²SCAN+rVV10 and the runs that start from it, with another shape. There: One Si lies 1.08 Å outwards from a site of Si, with 1 H at 1.47 Å and 3 N at 1.76 Å. From it, that site's other neighbours are 1 N at 2.93 Å. One H lies 2.56 Å outwards from a site of Si, with 1 Si at 1.47 Å.", "At the charge +2, r²SCAN+rVV10 didn't hold a further hole at the defect.", "At the charge -2, r²SCAN+rVV10 didn't hold a further electron at the defect."], "host_values": {"lattice_constants_Å": {"HSE06": [2.883], "r²SCAN+rVV10": [2.89], "rev-vdW-DF2": [2.903]}, "bonds_in_HSE06_Å": {"Si–N": [1.73, 1.74], "Mo–N": [2.07]}, "band_gap_eV": {"HSE06": 2.28, "screened hybrid": 2.85, "r²SCAN+rVV10": 1.9, "rev-vdW-DF2": 1.77, "r²SCAN+rVV10 with spin–orbit coupling": 1.9, "G₀W₀ from r²SCAN, on HSE06's structure": 2.65}, "valence_band_from_the_vacuum_eV": {"HSE06": -5.79, "screened hybrid": -6.03, "r²SCAN+rVV10": -5.47, "rev-vdW-DF2": -5.58, "r²SCAN+rVV10 with spin–orbit coupling": -5.47}, "static_screening_length_in_r²SCAN+rVV10_Å": 49.4, "formation_energy_eV_per_formula_unit": {"HSE06": -7.01, "r²SCAN+rVV10": -7.9, "rev-vdW-DF2": -7.17}}, "formation_energy_when_neutral_eV": {"caution": "Some of these results are doubtful; see the notes after them.", "from H₂ gas": {"HSE06": 1.83, "r²SCAN+rVV10": 1.71, "rev-vdW-DF2": 1.61}, "notes_on_the_results": {"caution": ["A carrier spreads over the cell, so this value depends on the cell's size. In r²SCAN+rVV10 it moves by +0.01 eV from Γ to the zone's boundary. At the charge 0, r²SCAN+rVV10 has another shape or spin than HSE06, and rev-vdW-DF2 starts from that."]}}, "energy_released_as_the_free_neutral_atom_joins_the_sheet_eV": {"HSE06": 0.44, "r²SCAN+rVV10": 0.62, "rev-vdW-DF2": 0.82}, "charge_with_the_Fermi_level_at_mid_gap": {"HSE06": "+1", "screened hybrid": "+1", "r²SCAN+rVV10": "+1 or -1", "rev-vdW-DF2": "+1 or -1"}, "charges_stable_within_the_gap": {"HSE06": [1, -1], "screened hybrid": [1, -1]}, "charge_transition_levels": [{"transition": "(+1/0)", "caution": "Some of these results are doubtful; see the notes after them.", "from_the_vacuum_eV": {"HSE06": -3.94, "screened hybrid": -3.87, "r²SCAN+rVV10": -4.1, "rev-vdW-DF2": -4.37, "r²SCAN+rVV10 with spin–orbit coupling": -4.1}, "above_the_valence_band_eV": {"HSE06": 1.86, "screened hybrid": 2.16, "r²SCAN+rVV10": 1.37, "rev-vdW-DF2": 1.21, "r²SCAN+rVV10 with spin–orbit coupling": 1.37}, "below_the_conduction_band_eV": {"HSE06": 0.43, "screened hybrid": 0.69, "r²SCAN+rVV10": 0.53, "rev-vdW-DF2": 0.56, "r²SCAN+rVV10 with spin–orbit coupling": 0.53}, "notes_on_the_results": {"caution": ["A carrier spreads over the cell, so this is a shallow, band-like level whose depth is mostly set by the cell's size, above all in the screened hybrid. In r²SCAN+rVV10 it moves by +0.01 eV from Γ to the zone's boundary. At the charge 0, r²SCAN+rVV10 has another shape or spin than HSE06, and rev-vdW-DF2 starts from that. In HSE06 the charge 0 is never the lowest (negative U)."]}}, {"transition": "(0/-1)", "caution": "Some of these results are doubtful; see the notes after them.", "from_the_vacuum_eV": {"HSE06": -4.85, "screened hybrid": -5.02, "r²SCAN+rVV10": -4.83, "rev-vdW-DF2": -4.96, "r²SCAN+rVV10 with spin–orbit coupling": -4.83}, "above_the_valence_band_eV": {"HSE06": 0.94, "screened hybrid": 1.01, "r²SCAN+rVV10": 0.65, "rev-vdW-DF2": 0.62, "r²SCAN+rVV10 with spin–orbit coupling": 0.65}, "below_the_conduction_band_eV": {"HSE06": 1.34, "screened hybrid": 1.84, "r²SCAN+rVV10": 1.26, "rev-vdW-DF2": 1.14, "r²SCAN+rVV10 with spin–orbit coupling": 1.26}, "notes_on_the_results": {"caution": ["A carrier spreads over the cell at one of the two charges, so this value depends on the cell's size. In r²SCAN+rVV10 it moves by -0.01 eV from Γ to the zone's boundary. At the charge 0, r²SCAN+rVV10 has another shape or spin than HSE06, and rev-vdW-DF2 starts from that. In HSE06 the charge 0 is never the lowest (negative U)."]}}, {"transition": "(+1/-1)", "from_the_vacuum_eV": {"HSE06": -4.4, "screened hybrid": -4.44, "r²SCAN+rVV10": -4.46, "rev-vdW-DF2": -4.66, "r²SCAN+rVV10 with spin–orbit coupling": -4.46}, "above_the_valence_band_eV": {"HSE06": 1.4, "screened hybrid": 1.58, "r²SCAN+rVV10": 1.01, "rev-vdW-DF2": 0.92, "r²SCAN+rVV10 with spin–orbit coupling": 1.01}, "below_the_conduction_band_eV": {"HSE06": 0.88, "screened hybrid": 1.27, "r²SCAN+rVV10": 0.89, "rev-vdW-DF2": 0.85, "r²SCAN+rVV10 with spin–orbit coupling": 0.89}}], "agreement_of_the_methods": "HSE06, r²SCAN+rVV10 and rev-vdW-DF2 agree on the sign of the formation energy from the elements, and span 0.22 eV, or 12% of the largest. HSE06, screened hybrid, r²SCAN+rVV10 and rev-vdW-DF2 agree on its charge at mid-gap, though a level lies close to there. From the vacuum, the 4 functionals' (+1/0) levels span 0.50 eV, or 22% of HSE06's gap. From the vacuum, the 4 functionals' (0/-1) levels span 0.19 eV, or 8% of HSE06's gap. From the vacuum, the 4 functionals' (+1/-1) levels span 0.26 eV, or 11% of HSE06's gap.", "states": [{"charge": 1, "method": "HSE06", "net_spin_μB": 0, "structure": "One H lies 1.09 Å beyond the sheet's outer plane of atoms, in line with a site of N along the normal, with 1 N at 1.03 Å.", "Bader_charges_e": ["H +0.45"], "one_electron_levels_in_the_gap_eV": {"HSE06": [], "r²SCAN+rVV10 with spin–orbit coupling": []}, "charge_correction_eV": 1.18, "nearest_atoms": ["H 0.00 0.00 4.54", "N 0.00 0.00 3.51", "Si 0.00 -1.75 2.92", "Si 1.51 0.88 2.92", "Si -1.51 0.88 2.92", "N 1.44 -2.50 3.46", "N -1.44 -2.50 3.46", "N 2.89 0.00 3.46", "N -2.89 0.00 3.46", "N 1.44 2.50 3.46", "N -1.44 2.50 3.46"]}, {"charge": 0, "method": "HSE06", "net_spin_μB": 1, "structure": "One H lies 1.08 Å beyond the sheet's outer plane of atoms, in line with a site of N along the normal, with 1 N at 1.02 Å.", "largest_moments_μB": ["Mo 0.06", "Mo 0.06", "Mo 0.06", "Mo 0.06", "Mo 0.06", "Mo 0.06", "Mo 0.05"], "Bader_charges_e": ["H +0.44"], "electrons_spread_over_the_cell": 1, "one_electron_levels_in_the_gap_eV": {"HSE06": [], "r²SCAN+rVV10 with spin–orbit coupling": ["0.32: empty"]}, "nearest_atoms": ["H 0.00 0.00 4.53", "N 0.00 0.00 3.51", "Si -1.51 0.87 2.91", "Si 1.52 0.87 2.91", "Si 0.00 -1.75 2.91", "N -1.44 2.49 3.46", "N 1.44 2.49 3.46", "N -2.88 -0.01 3.46", "N 2.89 -0.01 3.46", "N -1.44 -2.51 3.46", "N 1.44 -2.51 3.46"], "next_states_found": [{"higher_by_eV": {"HSE06": 0.12}, "net_spin_μB": 1, "structure": "One Si lies 1.10 Å outwards from a site of Si, with 1 H at 1.47 Å and 3 N at 1.76 Å. From it, that site's other neighbours are 1 N at 2.96 Å. One H lies 2.57 Å outwards from a site of Si, with 1 Si at 1.47 Å."}]}, {"charge": -1, "method": "HSE06", "net_spin_μB": 0, "structure": "One Si lies 1.05 Å outwards from a site of Si, with 1 H at 1.48 Å and 3 N at 1.75 Å. From it, that site's other neighbours are 1 N at 2.86 Å. One H lies 2.53 Å outwards from a site of Si, with 1 Si at 1.48 Å.", "Bader_charges_e": ["Si +3.10", "H -0.70"], "one_electron_levels_in_the_gap_eV": {"HSE06": ["0.31: filled, 51% on Mo, 44% on N, 5% on Si"], "r²SCAN+rVV10 with spin–orbit coupling": ["0.31 (×2): filled"]}, "charge_correction_eV": 1.11, "nearest_atoms": ["Si 0.00 0.00 4.02", "H 0.00 0.00 5.50", "N -1.46 -0.85 3.55", "N 0.00 1.69 3.55", "N 1.46 -0.84 3.55", "N 0.00 0.00 1.16", "Si 1.42 2.47 2.96", "Si 2.85 0.00 2.96", "Si 1.43 -2.47 2.96", "Si -1.43 -2.47 2.96", "Si -2.85 0.00 2.96", "Si -1.42 2.47 2.96"]}], "lowest_neutral_shapes_of_the_search": [{"method": "r²SCAN+rVV10, roughly, in the small cell", "above_the_lowest_eV": 0.0, "net_spin_μB": 1, "structure": "One Si lies 1.09 Å outwards from a site of Si, with 1 H at 1.47 Å and 3 N at 1.76 Å. From it, that site's other neighbours are 1 N at 2.95 Å. One H lies 2.56 Å outwards from a site of Si, with 1 Si at 1.47 Å."}, {"method": "r²SCAN+rVV10, roughly, in the small cell", "above_the_lowest_eV": 0.36, "net_spin_μB": 1, "structure": "One H lies 1.09 Å beyond the sheet's outer plane of atoms, in line with a site of N along the normal, with 1 N at 1.03 Å."}, {"method": "r²SCAN+rVV10, roughly, in the small cell", "above_the_lowest_eV": 0.5, "net_spin_μB": 1, "structure": "One H lies 2.50 Å beyond the sheet's outer plane of atoms, in line with a site of Si along the normal, with 1 Si at 2.98 Å. No covalent bond's length joins the H to the sheet."}, {"method": "r²SCAN+rVV10, roughly, in the small cell", "above_the_lowest_eV": 0.5, "net_spin_μB": 1, "structure": "One H lies 2.56 Å beyond the sheet's outer plane of atoms, in line with a site of Mo along the normal, with 3 Si at 3.46 (×2) and 3.48 Å. No covalent bond's length joins the H to the sheet."}], "run_times": ["r²SCAN+rVV10 single point in our DFT code (112 atoms): 21 s on 4 vCPUs (AMD EPYC).", "r²SCAN+rVV10 rough relaxations of the search, up to eight in turn, in our DFT code, 13 runs (113 atoms): 487 to 8,771 s each on 4 vCPUs (AMD EPYC, Intel Xeon).", "relaxations with a learned potential, and not DFT (113 atoms): 6 s on one shared H100.", "relaxations with the learned potential PET-MAD, and not DFT (113 atoms): 298 s on 16 vCPUs (AMD EPYC).", "r²SCAN+rVV10 single point in our DFT code, 5 runs (252 to 253 atoms): 46 to 168 s each on 16 vCPUs (AMD EPYC, Intel Xeon).", "r²SCAN+rVV10 relaxation in our DFT code, 6 runs (253 atoms): 107 to 377 s each on 16 vCPUs (AMD EPYC, AMD EPYC 9755, Intel Xeon).", "HSE06 single point in our DFT code (252 atoms): 15 s on one H200.", "HSE06 relaxation in our DFT code, 5 runs (253 atoms): 15 to 35 s each on one H100.", "HSE06 search for a lower electronic state in our DFT code, 3 runs (253 atoms): 75 to 139 s each on one H100.", "r²SCAN+rVV10 search for a lower electronic state in our DFT code, 3 runs (253 atoms): 260 to 1,149 s each on 16 vCPUs (AMD EPYC, AMD EPYC 9755, Intel Xeon).", "screened hybrid single point in our DFT code (252 atoms): 31 s on one H200.", "screened hybrid single point with a search for a lower electronic state in our DFT code, 3 runs (253 atoms): 58 to 326 s each on one H100.", "rev-vdW-DF2 single point in our DFT code (252 atoms): 52 s on 16 vCPUs (AMD EPYC).", "rev-vdW-DF2 relaxation with a search for a lower electronic state in our DFT code, 3 runs (253 atoms): 141 to 292 s each on 16 vCPUs (AMD EPYC 9755, Intel Xeon).", "r²SCAN+rVV10 spin–orbit single point in our DFT code (252 atoms): 25 s on one H200.", "r²SCAN+rVV10 spin–orbit single point with a search for a lower electronic state in our DFT code, 3 runs (253 atoms): 27 to 48 s each on one H100."]}